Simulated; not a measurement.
{"formula": "CsRbAgSb", "space_group": "Ama2", "property": "effective masses", "method": {"name": "r²SCAN+rVV10 without spin–orbit coupling or phonons, as the bare bands' conductivity masses, averaged over each edge's carriers at 300 K", "program": "The DFT code and BoltzTraP2 26.3.1", "known_error": "We have no test on bands as narrow as its holes', whose masses depend strongly on the functional, and whose real carriers often hop as small polarons, while in our tests the electrons' masses of 12 semiconductors were 8% off HSE06's."}, "notes": ["A carrier's mass is the harmonic mean over directions.", "The distance to the next band is the least at one k-point, among the states within 0.1 eV of the edge.", "Spin–orbit coupling on its heavy atoms can change the masses markedly.", "The remaining notes are on the crystal's structure and ground state.", "The gap in r²SCAN+rVV10 is typically 20 to 30% too narrow, by our tests."], "caution": "The crystal's structure or ground state is in some doubt; see the notes after the results.", "structure": {"cell": {"a": 6.602, "b": 8.428, "c": 11.22}, "sites": [["Cs", "4b", 0.25, 0.1516, 0], ["Rb", "4b", 0.25, 0.1535, 0.3378], ["Ag", "4a", 0, 0, 0.6749], ["Sb", "4b", 0.25, 0.2517, 0.6676]], "relaxed_in": "r²SCAN+rVV10", "starting_structure": "a calculated one from the Open Quantum Materials Database"}, "values": {"electron_mass_mₑ": 0.59, "electron_masses_by_direction_mₑ": {"along a": 0.41, "along c": 0.62, "along b": 1.0}, "electron_density_of_states_mass_mₑ": 0.64, "effective_density_of_conduction_states_at_300_K_per_cm3": 1.3e+19, "conduction_bottom_at": "Γ", "distance_to_the_next_conduction_band_eV": 0.13, "hole_mass_mₑ": 3.6, "hole_masses_by_direction_mₑ": {"along a": 3.0, "along b": 3.2, "along c": 5.2}, "hole_density_of_states_mass_mₑ": 6.1, "effective_density_of_valence_states_at_300_K_per_cm3": 3.8e+20, "valence_top_at": "Γ", "distance_to_the_next_valence_band_eV": 0.09}, "ground_state": {"method": "r²SCAN+rVV10", "program": "dft", "energy_above_hull_meV_per_atom": 10, "magnetic_order": "none"}, "notes_on_the_results": {"notes": ["The remaining notes are on the crystal's structure and ground state.", "The crystal lies 10 meV per atom above another structure of this formula, one from OQMD in space group P2_1/m."]}, "run_times": {"this_property": ["r²SCAN+rVV10 single point with band energies, 2 runs (8 atoms, 36 k-points): 19 s (bands at 1 k-point) and 36 s (bands at 39 k-points) on 4 vCPUs (Intel Xeon).", "r²SCAN+rVV10 single point with band energies, 5 runs (8 atoms, 36 k-points): from 18 s (bands at 248 k-points) to 39 s (bands at 320 k-points) on 16 vCPUs (Intel Xeon), summing to 2.5 min.", "BoltzTraP2, band interpolation and Boltzmann transport (8 atoms, 6 bands, 647 irreducible k-points): 13 s on 4 vCPUs (AMD EPYC).", "Together these used 45 vCPU-minutes."]}}